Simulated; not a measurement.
{"series": "Responses to fields and strains: Hf0.5Zr0.5O2 with 2 Al on cation sites and 1 anion vacancy, in a cell of 32 formula units, as a (001) film", "what_changes": "the strain", "about": "These values are gathered from the members' own records, and the series may have further members that aren't given here. A pair of members is compared in the methods that have both. The methods disagree on it if two put it in opposite orders, each by more than any stated margin, and it's otherwise too close to tell if one is within that margin. Signs are counted likewise. A percentage is null where the mean size is within the margin. Agreement between methods doesn't show that they're right.", "quantities": [{"quantity": "the polar phase's static permittivity normal to the film", "methods_and_checks": ["DFT, for one domain at 0 K, from structures that the learned potential PET-MAD proposed. Each functional has its own relaxations. Against measurements, the static permittivity of stress-free cells in r²SCAN+rVV10 had errors of −31 to +145% (8 values) in HfO2 and its alloys and −11 to +27% (6 values) in ZrO2 and its alloys."], "members": [{"member": "-3%", "r²SCAN+rVV10": 27.1, "r²SCAN": 28.1, "PBEsol": 28.0, "LDA": 27.3}, {"member": "-2%", "r²SCAN+rVV10": 27.7, "r²SCAN": 29.5, "PBEsol": 28.4, "LDA": 27.2}, {"member": "-1%", "r²SCAN+rVV10": 29.4, "r²SCAN": 30.5, "PBEsol": 29.6, "LDA": 27.5}, {"member": "0%", "r²SCAN+rVV10": 30.1, "r²SCAN": 30.1, "PBEsol": 31.4, "LDA": 28.6}, {"member": "1%", "r²SCAN+rVV10": 29.6, "r²SCAN": 30.3, "PBEsol": 30.3, "LDA": 30.8}, {"member": "2%", "r²SCAN+rVV10": 30.3, "PBEsol": 30.7, "LDA": 29.3}, {"member": "3%", "note": "No value in r²SCAN+rVV10. It distorted past our own limits for counting it as that phase, or changed its variant."}], "agreement": {"margin": 0.3, "all methods": {"on_each_member's_sign": {"agree": 6, "disagree": 0}, "on_each_pair's_order": {"agree": 7, "disagree": 4, "too_close_to_tell": 4}}, "PBEsol against r²SCAN+rVV10": {"on_each_member's_sign": {"agree": 6, "disagree": 0}, "on_each_pair's_order": {"agree": 13, "disagree": 0, "too_close_to_tell": 2}, "mean_difference": 0.7, "mean_absolute_difference_as_percent_of_the_mean_size": 2.4, "mean_absolute_difference_in_changes_between_members_as_percent_of_their_mean_size": 29.9}, "LDA against r²SCAN+rVV10": {"on_each_member's_sign": {"agree": 6, "disagree": 0}, "on_each_pair's_order": {"agree": 8, "disagree": 2, "too_close_to_tell": 5}, "mean_difference": -0.583, "mean_absolute_difference_as_percent_of_the_mean_size": 3.6, "mean_absolute_difference_in_changes_between_members_as_percent_of_their_mean_size": 90.2}, "r²SCAN against r²SCAN+rVV10": {"on_each_member's_sign": {"agree": 5, "disagree": 0}, "on_each_pair's_order": {"agree": 7, "disagree": 1, "too_close_to_tell": 2}, "mean_difference": 0.92, "mean_absolute_difference_as_percent_of_the_mean_size": 3.2, "mean_absolute_difference_in_changes_between_members_as_percent_of_their_mean_size": 50.6}}}, {"quantity": "the polar phase's e33, in C/m²", "methods_and_checks": ["DFT, for one domain at 0 K, from structures that the learned potential PET-MAD proposed. Each functional has its own relaxations. Signs are for an axis along the polarisation, as counted from the fluorite structure. This quantity wasn't checked against measurements in HfO2 or ZrO2."], "members": [{"member": "-3%", "r²SCAN+rVV10": -0.21, "r²SCAN": -0.14, "PBEsol": -0.07, "LDA": -0.25}, {"member": "-2%", "r²SCAN+rVV10": -0.63, "r²SCAN": -0.67, "PBEsol": -0.46, "LDA": -0.59}, {"member": "-1%", "r²SCAN+rVV10": -1.15, "r²SCAN": -0.97, "PBEsol": -0.89, "LDA": -0.91}, {"member": "0%", "r²SCAN+rVV10": -1.37, "r²SCAN": -1.13, "PBEsol": -1.38, "LDA": -1.29}, {"member": "1%", "r²SCAN+rVV10": -1.48, "r²SCAN": -1.43, "PBEsol": -1.48, "LDA": -1.8}, {"member": "2%", "r²SCAN+rVV10": -1.81, "PBEsol": -1.77, "LDA": -1.81}, {"member": "3%", "note": "No value in r²SCAN+rVV10. It distorted past our own limits for counting it as that phase, or changed its variant."}], "agreement": {"margin": 0.015, "all methods": {"on_each_member's_sign": {"agree": 6, "disagree": 0}, "on_each_pair's_order": {"agree": 14, "disagree": 0, "too_close_to_tell": 1}}, "PBEsol against r²SCAN+rVV10": {"on_each_member's_sign": {"agree": 6, "disagree": 0}, "on_each_pair's_order": {"agree": 15, "disagree": 0}, "mean_difference": 0.1, "mean_absolute_difference_as_percent_of_the_mean_size": 9.3, "mean_absolute_difference_in_changes_between_members_as_percent_of_their_mean_size": 18.2}, "LDA against r²SCAN+rVV10": {"on_each_member's_sign": {"agree": 6, "disagree": 0}, "on_each_pair's_order": {"agree": 14, "disagree": 0, "too_close_to_tell": 1}, "mean_difference": 0.0, "mean_absolute_difference_as_percent_of_the_mean_size": 10.8, "mean_absolute_difference_in_changes_between_members_as_percent_of_their_mean_size": 29.7}, "r²SCAN against r²SCAN+rVV10": {"on_each_member's_sign": {"agree": 5, "disagree": 0}, "on_each_pair's_order": {"agree": 10, "disagree": 0}, "mean_difference": 0.1, "mean_absolute_difference_as_percent_of_the_mean_size": 12.0, "mean_absolute_difference_in_changes_between_members_as_percent_of_their_mean_size": 21.0}}}, {"quantity": "the polar phase's d33 with its plane clamped, in pm/V", "methods_and_checks": ["DFT, for one domain at 0 K, from structures that the learned potential PET-MAD proposed. Each functional has its own relaxations. Signs are for an axis along the polarisation, as counted from the fluorite structure. This quantity wasn't checked against measurements in HfO2 or ZrO2."], "members": [{"member": "-3%", "r²SCAN+rVV10": -0.51, "r²SCAN": -0.42, "PBEsol": -0.2, "LDA": -0.57}, {"member": "-2%", "r²SCAN+rVV10": -1.54, "r²SCAN": -1.89, "PBEsol": -1.15, "LDA": -1.36}, {"member": "-1%", "r²SCAN+rVV10": -3.1, "r²SCAN": -2.66, "PBEsol": -2.34, "LDA": -2.19}, {"member": "0%", "r²SCAN+rVV10": -3.72, "r²SCAN": -2.92, "PBEsol": -4.08, "LDA": -3.29}, {"member": "1%", "r²SCAN+rVV10": -3.92, "r²SCAN": -3.79, "PBEsol": -4.17, "LDA": -5.38}, {"member": "2%", "note": "Its own record lists a doubt. The polar phase's softest strain has a modulus of 26 GPa in r²SCAN+rVV10, 28 GPa in PBEsol and 43 GPa in LDA, so the constants d that involve it are uncertain.", "r²SCAN+rVV10": -5.04, "PBEsol": -5.12, "LDA": -5.05}, {"member": "3%", "note": "No value in r²SCAN+rVV10. It distorted past our own limits for counting it as that phase, or changed its variant."}], "agreement": {"margin": 0.05, "all methods": {"on_each_member's_sign": {"agree": 6, "disagree": 0}, "on_each_pair's_order": {"agree": 14, "disagree": 1}}, "PBEsol against r²SCAN+rVV10": {"on_each_member's_sign": {"agree": 6, "disagree": 0}, "on_each_pair's_order": {"agree": 15, "disagree": 0}, "mean_difference": 0.128, "mean_absolute_difference_as_percent_of_the_mean_size": 12.1, "mean_absolute_difference_in_changes_between_members_as_percent_of_their_mean_size": 26.0}, "LDA against r²SCAN+rVV10": {"on_each_member's_sign": {"agree": 6, "disagree": 0}, "on_each_pair's_order": {"agree": 14, "disagree": 1}, "mean_difference": -0.00167, "mean_absolute_difference_as_percent_of_the_mean_size": 17.1, "mean_absolute_difference_in_changes_between_members_as_percent_of_their_mean_size": 44.4}, "r²SCAN against r²SCAN+rVV10": {"on_each_member's_sign": {"agree": 5, "disagree": 0}, "on_each_pair's_order": {"agree": 10, "disagree": 0}, "mean_difference": 0.222, "mean_absolute_difference_as_percent_of_the_mean_size": 14.2, "mean_absolute_difference_in_changes_between_members_as_percent_of_their_mean_size": 29.4}}}, {"quantity": "the monoclinic phase's static permittivity normal to the film, with its long axis (when stress-free) along the film's normal and its twofold axis in the film's plane", "methods_and_checks": ["DFT, for one domain at 0 K, from structures that the learned potential PET-MAD proposed. Each functional has its own relaxations. Against measurements, the static permittivity of stress-free cells in r²SCAN+rVV10 had errors of −31 to +145% (8 values) in HfO2 and its alloys and −11 to +27% (6 values) in ZrO2 and its alloys."], "members": [{"member": "-3%", "r²SCAN+rVV10": 15.2, "r²SCAN": 15.4, "PBEsol": 15.8, "LDA": 15.1}, {"member": "-2%", "r²SCAN+rVV10": 15.7, "r²SCAN": 15.9, "PBEsol": 17.0, "LDA": 15.6}, {"member": "-1%", "r²SCAN+rVV10": 15.5, "r²SCAN": 15.7, "PBEsol": 16.1, "LDA": 15.7}, {"member": "0%", "r²SCAN+rVV10": 15.5, "r²SCAN": 15.8, "PBEsol": 16.1, "LDA": 15.4}], "agreement": {"margin": 0.2, "all methods": {"on_each_member's_sign": {"agree": 4, "disagree": 0}, "on_each_pair's_order": {"agree": 3, "disagree": 0, "too_close_to_tell": 3}}, "r²SCAN against r²SCAN+rVV10": {"on_each_member's_sign": {"agree": 4, "disagree": 0}, "on_each_pair's_order": {"agree": 3, "disagree": 0, "too_close_to_tell": 3}, "mean_difference": 0.225, "mean_absolute_difference_as_percent_of_the_mean_size": 1.5, "mean_absolute_difference_in_changes_between_members_as_percent_of_their_mean_size": 20.0}, "PBEsol against r²SCAN+rVV10": {"on_each_member's_sign": {"agree": 4, "disagree": 0}, "on_each_pair's_order": {"agree": 3, "disagree": 0, "too_close_to_tell": 3}, "mean_difference": 0.775, "mean_absolute_difference_as_percent_of_the_mean_size": 5.0, "mean_absolute_difference_in_changes_between_members_as_percent_of_their_mean_size": 140.0}, "LDA against r²SCAN+rVV10": {"on_each_member's_sign": {"agree": 4, "disagree": 0}, "on_each_pair's_order": {"agree": 3, "disagree": 0, "too_close_to_tell": 3}, "mean_difference": -0.025, "mean_absolute_difference_as_percent_of_the_mean_size": 0.8, "mean_absolute_difference_in_changes_between_members_as_percent_of_their_mean_size": 60.0}}}, {"quantity": "the tetragonal phase's static permittivity normal to the film, with its fourfold axis in the film's plane", "methods_and_checks": ["DFT, for one domain at 0 K, from structures that the learned potential PET-MAD proposed. Each functional has its own relaxations. Against measurements, the static permittivity of stress-free cells in r²SCAN+rVV10 had errors of −31 to +145% (8 values) in HfO2 and its alloys and −11 to +27% (6 values) in ZrO2 and its alloys."], "members": [{"member": "-2%", "r²SCAN+rVV10": 54.3, "r²SCAN": 101.6, "PBEsol": 54.9, "LDA": 42.4}, {"member": "-1%", "note": "In r²SCAN the tetragonal cell has distorted with the cell's own period, and only 57% of the Hf and Zr that could have eight bonds keep them. That can halve its permittivity. The other methods are in a less distorted form.", "r²SCAN+rVV10": 76.2, "r²SCAN": 44.9, "PBEsol": 78.7, "LDA": 49.9}, {"member": "0%", "note": "In every method the tetragonal cell has distorted with the cell's own period, and only 42 to 76% of the Hf and Zr that could have eight bonds keep them. That can halve its permittivity. The tetragonal phase's atoms moved further after its cell was relaxed, which leaves a stress of 0.5 GPa in r²SCAN+rVV10.", "r²SCAN+rVV10": 49.9, "r²SCAN": 33.8, "PBEsol": 33.1, "LDA": 50.6}, {"member": "1%", "note": "In every method the tetragonal cell has distorted with the cell's own period, and only 30 to 42% of the Hf and Zr that could have eight bonds keep them. That can halve its permittivity.", "r²SCAN+rVV10": 32.4, "PBEsol": 32.0, "LDA": 30.4}], "agreement": {"margin": 0.4, "all methods": {"on_each_member's_sign": {"agree": 4, "disagree": 0}, "on_each_pair's_order": {"agree": 3, "disagree": 3}}, "PBEsol against r²SCAN+rVV10": {"on_each_member's_sign": {"agree": 4, "disagree": 0}, "on_each_pair's_order": {"agree": 6, "disagree": 0}, "mean_difference": -3.52, "mean_absolute_difference_as_percent_of_the_mean_size": 9.5, "mean_absolute_difference_in_changes_between_members_as_percent_of_their_mean_size": 43.4}, "LDA against r²SCAN+rVV10": {"on_each_member's_sign": {"agree": 4, "disagree": 0}, "on_each_pair's_order": {"agree": 4, "disagree": 2}, "mean_difference": -9.88, "mean_absolute_difference_as_percent_of_the_mean_size": 19.2, "mean_absolute_difference_in_changes_between_members_as_percent_of_their_mean_size": 66.9}, "r²SCAN against r²SCAN+rVV10": {"on_each_member's_sign": {"agree": 3, "disagree": 0}, "on_each_pair's_order": {"agree": 2, "disagree": 1}, "mean_difference": -0.0333, "mean_absolute_difference_as_percent_of_the_mean_size": 52.5, "mean_absolute_difference_in_changes_between_members_as_percent_of_their_mean_size": 298.9}}}, {"quantity": "the monoclinic phase's static permittivity normal to the film, with its long axis (when stress-free) in the film's plane and its twofold axis in the film's plane", "methods_and_checks": ["DFT, for one domain at 0 K, from structures that the learned potential PET-MAD proposed. Each functional has its own relaxations. Against measurements, the static permittivity of stress-free cells in r²SCAN+rVV10 had errors of −31 to +145% (8 values) in HfO2 and its alloys and −11 to +27% (6 values) in ZrO2 and its alloys."], "members": [{"member": "1%", "r²SCAN+rVV10": 20.6, "r²SCAN": 20.9, "PBEsol": 21.5, "LDA": 20.5}, {"member": "2%", "r²SCAN+rVV10": 20.4, "r²SCAN": 20.7, "PBEsol": 21.3, "LDA": 20.3}, {"member": "3%", "r²SCAN+rVV10": 20.2, "r²SCAN": 20.4, "PBEsol": 21.1, "LDA": 20.2}], "agreement": {"margin": 0.2, "all methods": {"on_each_member's_sign": {"agree": 3, "disagree": 0}, "on_each_pair's_order": {"agree": 1, "disagree": 0, "too_close_to_tell": 2}}, "r²SCAN against r²SCAN+rVV10": {"on_each_member's_sign": {"agree": 3, "disagree": 0}, "on_each_pair's_order": {"agree": 1, "disagree": 0, "too_close_to_tell": 2}, "mean_difference": 0.267, "mean_absolute_difference_as_percent_of_the_mean_size": 1.3, "mean_absolute_difference_in_changes_between_members_as_percent_of_their_mean_size": 25.0}, "PBEsol against r²SCAN+rVV10": {"on_each_member's_sign": {"agree": 3, "disagree": 0}, "on_each_pair's_order": {"agree": 1, "disagree": 0, "too_close_to_tell": 2}, "mean_difference": 0.9, "mean_absolute_difference_as_percent_of_the_mean_size": 4.4, "mean_absolute_difference_in_changes_between_members_as_percent_of_their_mean_size": 0.0}, "LDA against r²SCAN+rVV10": {"on_each_member's_sign": {"agree": 3, "disagree": 0}, "on_each_pair's_order": {"agree": 1, "disagree": 0, "too_close_to_tell": 2}, "mean_difference": -0.0667, "mean_absolute_difference_as_percent_of_the_mean_size": 0.3, "mean_absolute_difference_in_changes_between_members_as_percent_of_their_mean_size": 25.0}}}]}